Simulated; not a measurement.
{"formula": "Mg8Au2In", "space_group": "C2/m", "property": "orbital make-up of the electronic states", "method": {"name": "r²SCAN, with Löwdin's projections of the states", "program": "our DFT code", "known_error": "In our tests on 61 crystals, our DFT code and VASP agreed within 0.05 eV on a centre and 1 point on a share nine times in ten, but another choice of orbitals often changes a share by 10 to 60% of itself, and typically moves a centre by 0.1 eV, or by 0.3 for an early metal's d and 0.7 for a metal's p."}, "notes": ["Our DFT code projects the states on free atoms' orbitals, made orthogonal by Löwdin's method, and our own script averages over energy, so counts and shares are approximate.", "A shell's centre is the mean energy of the middle 80% of its filled states, over all its element's atoms, and its marks are the means around their 10% and 90% points. Its count includes its share of the bonds, so a formally empty shell has one too.", "Energies are from the Fermi level, and states are counted down to −12 eV, or −17 for In 5s and In 5p. A shell may have gaps between its marks, so its centre is a mean and needn't be a level. Weight in a distant band can pull a mark far out, and the centre too.", "Densities of states are of both spins, and are converged to about 5%, except beside narrow peaks and in dips. Those at the Fermi level are averaged over about 0.1 eV, so beside a steep edge they take in its tail.", "These states are calculated without spin–orbit coupling, which would split Au 5d and In 5p."], "caution": "Some of these results are doubtful; see the notes after them.", "structure": {"cell": {"a": 8.091, "b": 12.392, "c": 5.001, "beta": 106.25}, "sites": [["Mg", "4g", 0, 0.2425, 0], ["Mg", "4i", 0.3883, 0, 0.2003], ["Mg", "8j", 0.1969, 0.1265, 0.5858], ["Au", "4h", 0, 0.3126, 0.5], ["In", "2a", 0, 0, 0]], "relaxed_in": "r²SCAN", "starting_structure": "a calculated one from the Alexandria database"}, "values": {"filled_shells": {"Au 5d": {"electrons_per_atom": 9.8, "centre_eV": -5.43, "lower_mark_eV": -5.8, "upper_mark_eV": -5.0}, "In 5s": {"electrons_per_atom": 1.7, "centre_eV": -5.62, "lower_mark_eV": -7.5, "upper_mark_eV": -2.0}, "In 5p": {"electrons_per_atom": 3.7, "centre_eV": -2.33, "lower_mark_eV": -4.8, "upper_mark_eV": -0.6}}, "states_at_the_fermi_level_per_eV_per_atom": 0.39, "mean_states_per_eV_per_atom_in_ranges_from_the_fermi_level": {"−1.5 to 0 eV": 0.35, "−0.3 to 0 eV": 0.37, "0 to 0.3 eV": 0.36, "0 to 1.5 eV": 0.36}, "shares_at_the_fermi_level_percent": {"In 5p": 15, "In 5s": 2, "Au 5d": 1, "the rest": 82}, "states_at_the_fermi_level_per_eV_per_atom_of_its_element": {"Au 5d": 0.03, "In 5s": 0.072, "In 5p": 0.65}}, "ground_state": {"method": "r²SCAN", "program": "our DFT code", "energy_above_hull_meV_per_atom": 69, "magnetic_order": "none"}, "notes_on_the_results": {"notes": ["Within 1.5 eV of the Fermi level the density of states, per eV and atom and averaged over about 0.1 eV, is highest (0.41) at +0.80 eV. Within 1.5 eV of the Fermi level it is lowest (0.31) at the upper end of that range.", "The rest of the states lies in shells that aren't named, such as most elements' outer s, or in no orbital, as between the atoms. At the Fermi level it is so large that the named shells are a poor description. Most metals' empty p shells aren't projected on, so their neighbours' counts and shares take in part of that weight."]}, "run_times": {"this_property": ["Our DFT code, r²SCAN single point with density of states (11 atoms, 288 k-points, 1,400-point k-mesh for the density of states): 68 s on 16 vCPUs (Intel Xeon)."]}}